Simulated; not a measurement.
{"material": "amorphous Hf₀.₉Tb₀.₁O₁.₉₅ on monolayer WSe₂", "family": "amorphous insulators on monolayer channels", "design": {"channel": "WSe2", "host": "Hf", "guest": "Tb", "share": 0.1, "nitrogen": 0}, "what": "one periodic stack of amorphous Hf₀.₉Tb₀.₁O₁.₉₅ and monolayer WSe₂, with two interfaces", "formula": "Hf36Tb4W12H8O82Se24", "method": "A stack is periodic, with one perfect trigonal prismatic sheet of 12 formula units between the two faces of a film of the insulator. The film was melted and quenched alone by the learned potential PET-MAD, with every mass set to 25 u, and four hydrogens on each face, which extra anions balance (two H₂O in an oxide). Restraints kept it within 21 Å, the anions apart, and each hydrogen on an anion near its face. That potential, with D3's dispersion, laid the sheet on the film and set the stack's height. Then r²SCAN+rVV10 relaxed its atoms for up to about eight steps at Γ, and r²SCAN at one other k-point lined up the sheet and the film's middle by the potentials at their atoms. The insulator's edges are medians over 6 cells of the glass alone, which PET-MAD quenched and r²SCAN relaxed. They are from PBE0 with 1/ε∞ of exact exchange, in one snapshot of PET-MAD's zero-point and 300 K vibrations. The sheet is cut from the 2H crystal, as r²SCAN+rVV10 relaxes that. Its edges are the free sheet's in HSE06, each moved as spin–orbit coupling moves r²SCAN's. The code is our DFT code, but for the crystal, the spin–orbit shifts and the glass's ε∞, which are VASP's.", "check_against_measurements": {"summary": "This method failed its check, against 20 barriers for holes by photoemission on MoS₂ and WS₂ of one or more layers. A change of insulator was 1.31 eV off (root mean square), where 0.5 was allowed and predicting no change gives 1.28. The values were 1.0 eV off, and the worst, one each of TiO₂ and ZnO, 2.5 eV. Three changes of channel on silica were 0.95 eV off, against 0.57. Six conduction edges by internal photoemission were from 0.4 eV too low to 1.4 eV too high. These figures are from before hydrogen was tethered to the anions in the melt. The channel's gap, which the barrier for electrons subtracts, is unchecked, as are the density, the permittivity and the bonds.", "properties": {}}, "known_limit": "Where our DFT code holds a lanthanide's 4f shell in the core, it uses pslibrary's PAW files with an added f projector. That projector was set by agreement with VASP, so a repeat in VASP isn't wholly independent.", "caveats": ["The barriers rest on the dipoles of the film's faces, which the potential and the assumed amount of hydrogen set, and the standard errors leave that out. The potential feels no long-range field, and nothing keeps a film unpolarised. So a stack's barriers are for the film's middle, between faces whose own can differ by 2 eV. An insulator that is grown on a sheet may meet it quite differently, and its screening of the sheet's gap isn't included.", "A stack has a gap if r²SCAN gives it over 0.3 eV at its one k-point. The others are averaged in, and the mean is unsound if they are the majority.", "The learned potential treated Tb as Y. DFT has Tb with its 4f shell in the core, so the edges leave out any 4f levels.", "By our own rule, a cell is partly crystallised if its cations' strongest Bragg peak is over half a perfect crystal's. Glassy ones have 0.15 to 0.4 of it, and some lie between.", "The hybrid's gaps of these glasses can miss those of real films by about 2 eV either way. Silica's is 9.9 eV against a measured 8.9 (Afanas'ev and Stesmans, 2000).", "The quick quench leaves defects in some films, such as molecules of water, or silicon with under four anions."], "this_stack": {"electron_barrier_ev": 1.266, "hole_barrier_ev": 2.962, "r2scan_gap_at_one_k_point_ev": 2.289}, "mean_of_all_stacks": {"electron_barrier_ev": 1.515, "hole_barrier_ev": 2.712, "percent_with_a_gap": 100.0}, "partly_crystallised": false, "strongest_bragg_peak_of_the_cations": 0.28, "closest_pair_across_without_hydrogen": {"atoms": "Se–O", "angstrom": 3.05}, "hydrogens_on_no_anion": 0, "oxygens_with_two_or_more_hydrogens": 0, "quench_ps": 13.8, "structure_from_learned_potential": {"lattice_angstrom": [[11.424, 0.0, 0.0], [-5.712, 9.894, 0.0], [0.0, 0.0, 23.885]], "sites_fractional": [["W", 0.1576, 0.6684, 0.0599], ["Se", 0.8233, 0.3322, 0.9906], ["Se", 0.8237, 0.333, 0.1298], ["W", 0.3239, 0.9998, 0.0599], ["Se", 0.9906, 0.6666, 0.9903], ["Se", 0.9907, 0.6667, 0.1297], ["W", 0.1569, 0.1658, 0.06], ["Se", 0.8247, 0.8334, 0.9903], ["Se", 0.824, 0.8336, 0.1291], ["W", 0.3254, 0.5002, 0.0602], ["Se", 0.9912, 0.1666, 0.9901], ["Se", 0.9907, 0.1665, 0.1296], ["W", 0.4912, 0.8338, 0.0597], ["Se", 0.159, 0.5001, 0.992], ["Se", 0.1564, 0.5005, 0.1285], ["W", 0.4916, 0.3333, 0.0602], ["Se", 0.1574, 0.9998, 0.9903], ["Se", 0.1575, 0.9997, 0.1296], ["W", 0.6577, 0.6667, 0.0598], ["Se", 0.3245, 0.3334, 0.9912], ["Se", 0.3242, 0.3324, 0.1294], ["W", 0.8241, 0.0004, 0.0596], ["Se", 0.4913, 0.6666, 0.9902], ["Se", 0.4906, 0.6664, 0.129], ["W", 0.6572, 0.1661, 0.0601], ["Se", 0.3245, 0.8337, 0.9901], ["Se", 0.3245, 0.8336, 0.1296], ["W", 0.8243, 0.4997, 0.06], ["Se", 0.4908, 0.1665, 0.9904], ["Se", 0.4907, 0.1663, 0.1297], ["W", 0.9913, 0.8334, 0.06], ["Se", 0.6579, 0.4998, 0.9905], ["Se", 0.658, 0.5005, 0.1296], ["W", 0.9892, 0.3316, 0.06], ["Se", 0.6576, 0.0002, 0.9898], ["Se", 0.6575, 0.9997, 0.1294], ["O", 0.1183, 0.8306, 0.3246], ["O", 0.0893, 0.0665, 0.786], ["O", 0.2301, 0.433, 0.2416], ["Hf", 0.5116, 0.8272, 0.3058], ["Tb", 0.0994, 0.0002, 0.7016], ["Hf", 0.6235, 0.1529, 0.6668], ["O", 0.3658, 0.904, 0.3855], ["O", 0.0024, 0.791, 0.532], ["Hf", 0.388, 0.6908, 0.576], ["Hf", 0.3787, 0.9727, 0.4629], ["Hf", 0.8568, 0.7396, 0.7929], ["O", 0.4941, 0.7063, 0.8186], ["O", 0.105, 0.2073, 0.4198], ["Hf", 0.5445, 0.1332, 0.3592], ["Hf", 0.9819, 0.1751, 0.4916], ["Hf", 0.655, 0.1162, 0.7973], ["O", 0.8601, 0.7569, 0.2632], ["O", 0.992, 0.1586, 0.5906], ["O", 0.8372, 0.185, 0.7477], ["O", 0.3344, 0.4412, 0.3531], ["O", 0.9857, 0.6715, 0.825], ["O", 0.594, 0.2267, 0.7439], ["O", 0.0126, 0.3087, 0.3262], ["O", 0.5419, 0.3124, 0.3768], ["O", 0.9819, 0.3664, 0.4403], ["O", 0.5835, 0.3239, 0.5045], ["Hf", 0.9666, 0.1314, 0.3599], ["O", 0.8518, 0.5419, 0.6083], ["O", 0.7331, 0.7041, 0.7252], ["Hf", 0.19, 0.3139, 0.5937], ["O", 0.0099, 0.7937, 0.7325], ["Hf", 0.3761, 0.2409, 0.5098], ["O", 0.8239, 0.5048, 0.4089], ["O", 0.0528, 0.5488, 0.3278], ["Hf", 0.3529, 0.9466, 0.6019], ["O", 0.5674, 0.0974, 0.5852], ["O", 0.6786, 0.6529, 0.6223], ["O", 0.3752, 0.8047, 0.6383], ["Hf", 0.7211, 0.532, 0.6649], ["O", 0.4133, 0.3921, 0.4534], ["O", 0.8029, 0.1689, 0.5243], ["Tb", 0.7682, 0.766, 0.5435], ["O", 0.7403, 0.2445, 0.3457], ["O", 0.1945, 0.1339, 0.6296], ["O", 0.8165, 0.52, 0.7381], ["O", 0.8428, 0.0611, 0.4261], ["O", 0.3264, 0.1137, 0.4403], ["O", 0.8896, 0.0018, 0.7108], ["O", 0.8341, 0.8815, 0.826], ["Hf", 0.2519, 0.2637, 0.8004], ["Hf", 0.6504, 0.9889, 0.5475], ["Hf", 0.7332, 0.8472, 0.4127], ["O", 0.039, 0.4591, 0.7586], ["O", 0.1758, 0.1855, 0.5244], ["Tb", 0.3006, 0.2278, 0.3719], ["Hf", 0.9419, 0.3373, 0.8234], ["Hf", 0.4109, 0.2623, 0.6609], ["O", 0.4632, 0.3823, 0.8099], ["O", 0.5942, 0.7965, 0.5882], ["O", 0.3566, 0.5978, 0.4976], ["O", 0.5391, 0.7745, 0.382], ["Hf", 0.9361, 0.6727, 0.4608], ["Hf", 0.0451, 0.6692, 0.5896], ["O", 0.6174, 0.6225, 0.4154], ["O", 0.1048, 0.318, 0.6749], ["O", 0.2495, 0.7048, 0.7501], ["Hf", 0.9046, 0.1716, 0.6619], ["Hf", 0.9668, 0.8653, 0.3265], ["O", 0.1493, 0.8687, 0.6209], ["O", 0.528, 0.7278, 0.7118], ["O", 0.4084, 0.0832, 0.6631], ["O", 0.5403, 0.4411, 0.7094], ["O", 0.3882, 0.3418, 0.5874], ["O", 0.5021, 0.9479, 0.825], ["O", 0.6055, 0.7828, 0.2478], ["O", 0.127, 0.7107, 0.4398], ["O", 0.2022, 0.6696, 0.5518], ["O", 0.2665, 0.1885, 0.8726], ["O", 0.9049, 0.8878, 0.6189], ["Hf", 0.0746, 0.9907, 0.5662], ["O", 0.0091, 0.4795, 0.881], ["Hf", 0.0427, 0.6372, 0.7418], ["O", 0.6144, 0.3305, 0.6363], ["O", 0.0901, 0.0697, 0.3268], ["O", 0.314, 0.6946, 0.3011], ["O", 0.7538, 0.5972, 0.4973], ["Hf", 0.4178, 0.5689, 0.4209], ["Hf", 0.4484, 0.8198, 0.7601], ["O", 0.9352, 0.978, 0.5109], ["Hf", 0.7143, 0.8282, 0.6636], ["Hf", 0.2048, 0.5111, 0.7012], ["O", 0.2397, 0.5764, 0.4024], ["O", 0.9621, 0.5336, 0.5162], ["Hf", 0.1961, 0.4788, 0.3161], ["Hf", 0.5256, 0.5752, 0.7664], ["O", 0.5518, 0.0084, 0.3], ["Hf", 0.199, 0.7352, 0.3595], ["O", 0.3169, 0.4706, 0.7553], ["O", 0.6701, 0.858, 0.4897], ["O", 0.4374, 0.8858, 0.5287], ["O", 0.0848, 0.5965, 0.664], ["Hf", 0.6267, 0.4524, 0.4362], ["Tb", 0.7627, 0.3433, 0.5549], ["Hf", 0.9039, 0.3963, 0.3721], ["O", 0.0707, 0.2665, 0.8196], ["O", 0.3745, 0.1188, 0.3162], ["O", 0.7237, 0.0143, 0.633], ["Hf", 0.1377, 0.534, 0.4817], ["O", 0.6842, 0.5836, 0.8191], ["O", 0.5794, 0.9983, 0.7236], ["O", 0.8155, 0.2776, 0.6399], ["O", 0.8089, 0.1291, 0.8473], ["O", 0.3009, 0.035, 0.538], ["O", 0.1146, 0.3764, 0.5301], ["O", 0.8205, 0.9314, 0.3366], ["O", 0.2971, 0.5219, 0.6251], ["Hf", 0.9155, 0.0656, 0.7946], ["O", 0.2947, 0.2025, 0.7282], ["Hf", 0.6457, 0.3949, 0.7891], ["O", 0.8963, 0.7987, 0.4077], ["O", 0.7407, 0.3166, 0.8323], ["O", 0.5607, 0.0932, 0.4423], ["H", 0.3134, 0.4731, 0.2211], ["H", 0.3085, 0.0316, 0.3018], ["H", 0.7735, 0.7495, 0.2559], ["H", 0.664, 0.8484, 0.2207], ["H", 0.9844, 0.614, 0.8556], ["H", 0.3531, 0.2321, 0.8907], ["H", 0.5309, 0.75, 0.8538], ["H", 0.0881, 0.5116, 0.9043]]}, "structure_after_r2scan": {"lattice_angstrom": [[11.424, 0.0, 0.0], [-5.712, 9.894, 0.0], [0.0, 0.0, 23.885]], "sites_fractional": [["W", 0.1612, 0.6775, 0.0568], ["Se", 0.8269, 0.3415, 0.9869], ["Se", 0.8277, 0.3422, 0.1268], ["W", 0.3276, 0.0095, 0.0567], ["Se", 0.9943, 0.6763, 0.9867], ["Se", 0.9943, 0.676, 0.127], ["W", 0.1606, 0.1753, 0.0566], ["Se", 0.8283, 0.8426, 0.9864], ["Se", 0.8275, 0.843, 0.1263], ["W", 0.3292, 0.5099, 0.0571], ["Se", 0.9951, 0.1761, 0.9861], ["Se", 0.9941, 0.1756, 0.1266], ["W", 0.4943, 0.8425, 0.0564], ["Se", 0.1635, 0.5101, 0.9886], ["Se", 0.1604, 0.5101, 0.1262], ["W", 0.4956, 0.3428, 0.0567], ["Se", 0.1604, 0.0087, 0.9867], ["Se", 0.1609, 0.0091, 0.1269], ["W", 0.6613, 0.676, 0.0563], ["Se", 0.3282, 0.3433, 0.9874], ["Se", 0.3285, 0.3418, 0.1263], ["W", 0.8281, 0.0097, 0.0561], ["Se", 0.4946, 0.676, 0.9864], ["Se", 0.4945, 0.6758, 0.1263], ["W", 0.6608, 0.1756, 0.0567], ["Se", 0.3279, 0.8433, 0.9865], ["Se", 0.3282, 0.8432, 0.1268], ["W", 0.8282, 0.5092, 0.0567], ["Se", 0.4945, 0.1759, 0.9865], ["Se", 0.4946, 0.1759, 0.1267], ["W", 0.9944, 0.8425, 0.0569], ["Se", 0.6618, 0.5092, 0.9864], ["Se", 0.6618, 0.5099, 0.1266], ["W", 0.9937, 0.3417, 0.0566], ["Se", 0.6609, 0.0092, 0.9864], ["Se", 0.6614, 0.0089, 0.1264], ["O", 0.1149, 0.8264, 0.3279], ["O", 0.0859, 0.0636, 0.786], ["O", 0.2267, 0.4295, 0.243], ["Hf", 0.5151, 0.8238, 0.3061], ["Tb", 0.0928, 0.9954, 0.7007], ["Hf", 0.6252, 0.1531, 0.6677], ["O", 0.3663, 0.9061, 0.3858], ["O", 0.0019, 0.7894, 0.5326], ["Hf", 0.3878, 0.689, 0.5781], ["Hf", 0.3703, 0.9645, 0.4646], ["Hf", 0.8545, 0.7356, 0.7936], ["O", 0.4923, 0.7061, 0.8176], ["O", 0.1051, 0.2078, 0.421], ["Hf", 0.5422, 0.1264, 0.3626], ["Hf", 0.9818, 0.1733, 0.493], ["Hf", 0.6502, 0.1125, 0.798], ["O", 0.8614, 0.7569, 0.2646], ["O", 0.9923, 0.1568, 0.591], ["O", 0.8327, 0.1818, 0.7474], ["O", 0.3379, 0.4438, 0.354], ["O", 0.9843, 0.6694, 0.8256], ["O", 0.5914, 0.2246, 0.7443], ["O", 0.0148, 0.3095, 0.3288], ["O", 0.5428, 0.3079, 0.3791], ["O", 0.9815, 0.3689, 0.4419], ["O", 0.5814, 0.3204, 0.5054], ["Hf", 0.9664, 0.1311, 0.3613], ["O", 0.8517, 0.5435, 0.6102], ["O", 0.7321, 0.7011, 0.7255], ["Hf", 0.1902, 0.3123, 0.5947], ["O", 0.0053, 0.7878, 0.7323], ["Hf", 0.3751, 0.2385, 0.5105], ["O", 0.8247, 0.5033, 0.4098], ["O", 0.0546, 0.5488, 0.3301], ["Hf", 0.3525, 0.9448, 0.6036], ["O", 0.567, 0.096, 0.5866], ["O", 0.678, 0.6517, 0.6232], ["O", 0.375, 0.8038, 0.6414], ["Hf", 0.7196, 0.5309, 0.6667], ["O", 0.4125, 0.3888, 0.454], ["O", 0.8032, 0.1677, 0.5255], ["Tb", 0.7694, 0.7627, 0.5443], ["O", 0.7398, 0.2355, 0.351], ["O", 0.1958, 0.1324, 0.6292], ["O", 0.813, 0.517, 0.7398], ["O", 0.844, 0.0601, 0.4278], ["O", 0.3244, 0.11, 0.4413], ["O", 0.8864, 0.999, 0.7113], ["O", 0.8302, 0.8776, 0.8252], ["Hf", 0.2474, 0.2608, 0.8001], ["Hf", 0.6491, 0.9879, 0.5477], ["Hf", 0.7334, 0.8457, 0.414], ["O", 0.033, 0.4534, 0.7581], ["O", 0.1758, 0.1845, 0.5249], ["Tb", 0.3012, 0.2272, 0.3724], ["Hf", 0.9377, 0.3334, 0.8235], ["Hf", 0.4101, 0.2593, 0.6619], ["O", 0.4593, 0.3793, 0.8107], ["O", 0.5935, 0.7945, 0.5889], ["O", 0.3583, 0.5954, 0.5], ["O", 0.5389, 0.7702, 0.3831], ["Hf", 0.9377, 0.6702, 0.4614], ["Hf", 0.0446, 0.6677, 0.5907], ["O", 0.6189, 0.6209, 0.4194], ["O", 0.1029, 0.3134, 0.6761], ["O", 0.2454, 0.6983, 0.7513], ["Hf", 0.9032, 0.1683, 0.6621], ["Hf", 0.9664, 0.8644, 0.3283], ["O", 0.149, 0.8669, 0.622], ["O", 0.5271, 0.7252, 0.712], ["O", 0.409, 0.0819, 0.6643], ["O", 0.5382, 0.4387, 0.7104], ["O", 0.3884, 0.3402, 0.5882], ["O", 0.4949, 0.944, 0.8237], ["O", 0.608, 0.7783, 0.2481], ["O", 0.1345, 0.7172, 0.443], ["O", 0.2025, 0.6671, 0.5541], ["O", 0.2635, 0.183, 0.8714], ["O", 0.9076, 0.8869, 0.6203], ["Hf", 0.0765, 0.9895, 0.5664], ["O", 0.0125, 0.4799, 0.8793], ["Hf", 0.0409, 0.6339, 0.7426], ["O", 0.6149, 0.3295, 0.6372], ["O", 0.0896, 0.0684, 0.3287], ["O", 0.3163, 0.6943, 0.3032], ["O", 0.7568, 0.5904, 0.4995], ["Hf", 0.4189, 0.5681, 0.4225], ["Hf", 0.4446, 0.8177, 0.7586], ["O", 0.9356, 0.9763, 0.512], ["Hf", 0.7118, 0.8254, 0.6644], ["Hf", 0.2005, 0.5065, 0.7021], ["O", 0.2407, 0.5756, 0.4046], ["O", 0.9642, 0.5335, 0.5178], ["Hf", 0.1989, 0.4798, 0.3166], ["Hf", 0.5228, 0.5722, 0.7675], ["O", 0.5541, 0.0039, 0.3029], ["Hf", 0.2006, 0.7343, 0.3612], ["O", 0.3137, 0.4675, 0.7561], ["O", 0.6704, 0.8585, 0.4909], ["O", 0.4339, 0.8821, 0.5312], ["O", 0.084, 0.5942, 0.6645], ["Hf", 0.6272, 0.4496, 0.4378], ["Tb", 0.7622, 0.3432, 0.5557], ["Hf", 0.9039, 0.3935, 0.3729], ["O", 0.0669, 0.2641, 0.8196], ["O", 0.3763, 0.1168, 0.3173], ["O", 0.723, 0.0125, 0.6329], ["Hf", 0.1394, 0.5329, 0.4835], ["O", 0.6806, 0.581, 0.8192], ["O", 0.5798, 0.996, 0.7236], ["O", 0.8168, 0.2765, 0.6401], ["O", 0.8049, 0.1249, 0.8467], ["O", 0.2984, 0.0316, 0.5393], ["O", 0.1153, 0.375, 0.5312], ["O", 0.8186, 0.9297, 0.3385], ["O", 0.2949, 0.5189, 0.6264], ["Hf", 0.9122, 0.062, 0.7952], ["O", 0.2919, 0.2003, 0.7283], ["Hf", 0.6412, 0.391, 0.7906], ["O", 0.8954, 0.796, 0.4096], ["O", 0.7368, 0.313, 0.8331], ["O", 0.5548, 0.0848, 0.4467], ["H", 0.2934, 0.433, 0.2176], ["H", 0.3104, 0.0299, 0.3025], ["H", 0.7735, 0.7451, 0.2557], ["H", 0.666, 0.8403, 0.2198], ["H", 0.9858, 0.6133, 0.8563], ["H", 0.3494, 0.2301, 0.89], ["H", 0.5171, 0.7409, 0.8551], ["H", 0.0969, 0.5185, 0.8995]]}, "definitions": "The barrier for holes is the channel's valence edge less the insulator's, and that for electrons is the insulator's conduction edge less the channel's. By our own rule, the glass's valence edge passes over one filled level for every 20 anions, which in oxides usually puts it 0.2 to 0.7 eV under the highest, and with nitrogen can put it further. Its conduction edge passes over up to as many empty levels that are spread over fewer than ten atoms.", "run_times": ["r²SCAN and HSE06 on the channel in our DFT code, 2 runs (3 to 12 atoms): 24 to 45 s each on 16 vCPUs (AMD EPYC, Intel Xeon).", "melt, quench and vibrations of the glass with PET-MAD, 6 runs (106 atoms): 984 to 2,112 s each on 4 vCPUs (AMD EPYC, Intel Xeon).", "r²SCAN relaxation of the glass in our DFT code, 6 runs (106 atoms): 110 to 734 s each on 16 vCPUs (AMD EPYC).", "levels of the glass in our DFT code, once with HSE06 and twice with dielectric-dependent PBE0, 6 runs (106 atoms): 487 to 1,004 s each on 16 vCPUs (AMD EPYC, Intel Xeon).", "melt and quench of the film with PET-MAD, 16 runs (130 atoms): 1,144 to 5,688 s each on 4 vCPUs (AMD EPYC, Intel Xeon).", "relaxation of the sheet on the film with PET-MAD and D3, 16 runs (166 atoms): 250 to 602 s each on 4 vCPUs (AMD EPYC, Intel Xeon).", "r²SCAN+rVV10 relaxation of the stack in our DFT code, 16 runs (166 atoms): 117 to 175 s each on 16 vCPUs (AMD EPYC, Intel Xeon)."]}